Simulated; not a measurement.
{"title": "On bare CoO(100), one Co atom takes 2 Cl and then 1 py", "sort": "ligand addition", "process": "A model of a step in thermal atomic layer etching. Materials and reagents are varied systematically, so this pair needn't be a known or workable etch.", "surface": "bare CoO(100). The reacting atom is one of the top Co atoms, chosen for its low coordination. It starts with 5 O as neighbours.", "notation": "Each energy is that of its equation's right side less the left, so it's negative where energy is released. What isn't in square brackets is a gas. py is pyridine.", "series": [{"series": "On oxides, a metal atom takes 2 Cl and then 1 py", "what_changes": "the surface", "here": "bare CoO(100)"}, {"series": "On the (100) face of a rock-salt oxide, a metal atom takes 2 Cl and then 1 py", "what_changes": "the compound", "here": "CoO"}, {"series": "On bare CoO(100), one Co atom takes 2 Cl and then 1 of a neutral base", "what_changes": "the ligand", "here": "py"}, {"series": "On bare CoO(100), one Co atom takes 2 Cl and then one py after another", "what_changes": "their number", "here": 1}], "method": {"slab": "The slab was cut from the crystal, at r²SCAN+rVV10's lattice, as a stoichiometric and nonpolar one whose ending the learned potential PET-MAD chose. Both its sides were relaxed in r²SCAN+rVV10 before its lowest atoms were held. Its ions start in high spin, in an antiferromagnetic order. The searches for lower electronic states keep that order, and no Hubbard U is used. For this record DFT relaxed all but the 32 held atoms of the slab's 128 (Co₆₄O₆₄), in a periodic cell of 11.94 by 12.27 Å at 76° (1.42 nm²) that is 25 Å high.", "dft": "Plane-wave PAW DFT in our DFT code, with a cutoff of 570 eV (around which the plane waves fade out), the Γ point alone, Gaussian smearing of 0.02 eV and a dipole correction. Each gas is one molecule in a box, at the same cutoff. Structures were converged on r²SCAN+rVV10's own forces, to 0.03 eV/Å unless a doubt says otherwise, by our optimiser, in which a learned potential only chooses the next point. Each energy is then a single point with a search for lower electronic states, magnetic ones included. The values in HSE06-D3(BJ), rev-vdW-DF2 and RPBE are such single points on r²SCAN+rVV10's structures, and not those methods' own minima or saddles. RPBE has no dispersion term, so can put a state that dispersion binds, as it does a large adsorbed molecule, far too high.", "search": "Each changed surface was searched with the potential PET-MAD-S 1.6, learned from r²SCAN without spin, with D3(BJ) added, in 480 to 720 relaxations from random starts, short hot dynamics, ligands placed anew, hops of anions and hops of protons. That potential was shown Mg in place of Co, and Zn for the reacting atom. The lowest forms were then annealed and ranked again by a second learned potential, for further starts. Only forms in which every ligand is whole and bonded to the reacting atom, and no other metal atom has moved by over 1.6 Å, were counted. Those counts include a deeper search, from new starts and with more moves of anions, for the surface with 2 Cl on its Co atom and 2 H on its O atoms, the surface with 2 Cl and 1 py on its Co atom and 2 H on its O atoms and the surface without its Co atom and with 2 H in its place. Some of its starts had the Cl and OH where other ligands' searches had put them. The vacancy was also searched without the limit on moves, which gained 0.1 eV at most. Molecules' shapes and spins were searched with the learned potential OrbMol-v2. DFT relaxed the lowest one or few of each, and its own lowest is given. A lower form may exist.", "crystal": "The bulk crystal is CoO in the space group Fm-3m, relaxed in r²SCAN+rVV10, with a 8×8×8 mesh of k-points. It starts as an antiferromagnet, and its largest moment in μB ends at 2.6 in HSE06-D3(BJ), 2.4 in RPBE, 2.4 in rev-vdW-DF2 and 2.5 in r²SCAN+rVV10."}, "known_errors": ["This sort of step hasn't been checked against measurements on surfaces.", "A search with twice the effort and another seed led DFT to a form of one of the changed surfaces over 0.1 eV lower in 11 of 46 repeated cases (by up to 1.33 eV). Those repeats were made without any deeper search. On halides, slabs with 1.5 to 2.1 times the atoms changed 12 cases' energies by 0.076 eV on average (2.1% of their mean size), and by at most 0.22. VASP, on the same structures and where it found the same total moments, changed 26 cases' energies by 0.035 eV on average (1.3% of their mean size), and by at most 0.18. A finer k-mesh changed 24 cases' energies by 0.007 eV on average (0.2% of their mean size), and by at most 0.08.", "With two or more ligands on the atom, one search alone can miss a far lower form. ", "Molecules and crystals passed our check of the changes between like cases, against measured or tabulated enthalpies, which include the vibrations that these energies lack. r²SCAN+rVV10's mean errors, with their shares of the enthalpies' mean size, were 0.17 eV (5%) for 19 sublimations of halides, 0.10 eV (9%) for 13 gaseous dimers and adducts, 0.31 eV (33%) for 9 gas reactions that each exchange two to four F for Cl (half of it from InF₃ alone) and 0.33 eV (35%) for 4 reactions that form gaseous acetylacetonates. In the first two groups its values mostly lie above the enthalpies. On r²SCAN+rVV10's structures the four shares were 4, 8, 50 and 52% in HSE06-D3(BJ); 11, 10, 39 and 46% in rev-vdW-DF2; 43, 42, 41 and 53% in RPBE; 4, 5, 35 and 24% in ωB97M-V.", "Energies are electronic ones, extrapolated to no smearing, with no zero-point, thermal or entropy terms and no spin–orbit coupling. They hold for this slab and coverage, and the slab's size wasn't varied for this case.", "These are differences between minima. No barrier was calculated, nor any decomposition of the ligands, and each gas is the one written molecule, though some would condense or form larger ones."], "doubts": ["Some of these results are doubtful; see the notes after them."], "values": [{"quantity": "energy to take up the last ligand", "definition": "[the surface with 2 Cl on its Co atom and 2 H on its O atoms] + pyridine → [the surface with 2 Cl and 1 py on its Co atom and 2 H on its O atoms]", "eV": {"r²SCAN+rVV10": -1.34, "HSE06-D3(BJ)": -1.11, "rev-vdW-DF2": -1.2, "RPBE": -0.03}, "agreement": "The 3 methods with dispersion agree on the sign, and span 0.23 eV, or 17% of r²SCAN+rVV10's value."}, {"quantity": "energy for the atom to leave with its ligands", "definition": "[the surface with 2 Cl and 1 py on its Co atom and 2 H on its O atoms] → [the surface without its Co atom and with 2 H in its place] + CoCl₂(py)", "eV": {"r²SCAN+rVV10": 3.25, "HSE06-D3(BJ)": 3.19, "rev-vdW-DF2": 2.76, "RPBE": 0.72}, "agreement": "The 3 methods with dispersion agree on the sign, and span 0.49 eV, or 15% of r²SCAN+rVV10's value. RPBE, without dispersion, has the same sign as r²SCAN+rVV10."}, {"quantity": "energy of the whole removal from this site", "definition": "[the starting surface] + 2 HCl + pyridine → [the surface without its Co atom and with 2 H in its place] + CoCl₂(py)", "eV": {"r²SCAN+rVV10": -1.33, "HSE06-D3(BJ)": -1.1, "rev-vdW-DF2": -1.87, "RPBE": -1.65}, "agreement": "The 3 methods with dispersion agree on the sign, and span 0.77 eV, or 58% of r²SCAN+rVV10's value. RPBE, without dispersion, has the same sign as r²SCAN+rVV10."}, {"quantity": "energy of the whole removal from the bulk crystal", "definition": "[one Co atom's share of the bulk crystal] + 2 HCl + pyridine → CoCl₂(py) + H₂O", "eV": {"r²SCAN+rVV10": -0.67, "HSE06-D3(BJ)": -0.8, "rev-vdW-DF2": -0.87, "RPBE": -1.45}, "agreement": "The 3 methods with dispersion agree on the sign, and span 0.20 eV, or 30% of r²SCAN+rVV10's value. RPBE, without dispersion, has the same sign as r²SCAN+rVV10."}], "notes": ["With 2 Cl and 1 py, the Co atom has moved 3.3 Å from its site, and is already partly removed.", "In rev-vdW-DF2 a slab has next to no gap where r²SCAN+rVV10 gives it one, so those values are less sure.", "HSE06-D3(BJ)'s values are less sure, since the program warned of the starting surface, the surface with 2 Cl on its Co atom and 2 H on its O atoms, the surface with 2 Cl and 1 py on its Co atom and 2 H on its O atoms and the surface without its Co atom and with 2 H in its place (dispersion reference change).", "D3's coefficients for Co switch near these structures, by a step of about 0.08 eV for each such atom, so HSE06-D3(BJ)'s values, and any that build on them, are less sure."], "states": {"about": "All of these are r²SCAN+rVV10's, unless a key names another method. An atom's number is its place in the cell, and a bonded neighbour is any atom within about 1.3 times the sum of the covalent radii. Atoms' moments are Hirshfeld's. A slab's gap and edges are those of the whole thin slab at its k-points, surface states and underside included, so they aren't the material's own. Where a molecule has no bound empty level, its LUMO is a state of its box. The dipole is the whole cell's, and is positive where its positive end is on top. Numbers differ from state to state. Positions are those of the reacting atom, its ligands and their bonded neighbours, or of the atoms around a vacancy, with the vacuum along +z.", "each": [{"state": "the starting surface", "formula": "Co₆₄O₆₄", "bonded_neighbours_Å": {"Co55": "O103 2.09, O106 2.09, O81 2.10, O108 2.12, O105 2.12"}, "bonds_that_tie_it_to_the_surface_Å": {"Co55": [2.09, 2.09, 2.1, 2.12, 2.12]}, "bader_charges_e": {"Co55": 1.3}, "moments_muB": {"cell": 0.0, "Co55": 2.58, "sizes on the other Co": "2.53 to 2.58"}, "gap_eV": {"r²SCAN+rVV10": 1.05, "HSE06-D3(BJ)": 3.11}, "band_edges_from_the_vacuum_eV": {"r²SCAN+rVV10": {"highest_filled": -4.02, "lowest_empty": -2.96}, "HSE06-D3(BJ)": {"highest_filled": -5.07, "lowest_empty": -1.96}}, "dipole_e_Å": -0.01, "positions_Å": "Co55 2.99 6.04 12.30; O81 2.99 5.98 10.21; O103 1.49 7.51 12.33; O105 1.49 4.53 12.33; O106 4.48 7.51 12.33; O108 4.48 4.53 12.33"}, {"state": "the surface with 2 Cl on its Co atom and 2 H on its O atoms", "formula": "Co₆₄H₂O₆₄Cl₂", "other_starts_relaxed_by_dft_lie_higher_by_eV": [0.23, 0.6], "bonded_neighbours_Å": {"Co55": "O103 1.99, O105 2.00, Cl130 2.26, Cl131 2.31", "H129": "O108 0.98", "H132": "O106 0.98"}, "bonds_that_tie_it_to_the_surface_Å": {"Co55": [1.99, 2.0]}, "ligands'_bonds_to_metal_atoms_Å": ["Cl: Cl130–Co55 2.26", "Cl: Cl131–Co50 2.34, Cl131–Co55 2.31"], "rise_from_its_starting_place_Å": 1.15, "bader_charges_e": {"Co55": 1.17, "Cl130": -0.68, "Cl131": -0.64, "sum over the ligands": -1.31}, "moments_muB": {"cell": 0.0, "Co55": 2.49, "sizes on the other Co": "2.53 to 2.59"}, "gap_eV": {"r²SCAN+rVV10": 0.96, "HSE06-D3(BJ)": 3.18}, "dipole_e_Å": -0.66}, {"state": "the surface with 2 Cl and 1 py on its Co atom and 2 H on its O atoms", "formula": "Co₆₄C₅H₇NO₆₄Cl₂", "other_starts_relaxed_by_dft_lie_higher_by_eV": [0.13, 0.13, 0.13], "bonded_neighbours_Å": {"Co55": "O106 1.90, N133 2.03, Cl131 2.26, Cl130 2.26", "H129": "O108 0.97", "H132": "O103 0.97"}, "bonds_that_tie_it_to_the_surface_Å": {"Co55": [1.9]}, "ligands'_bonds_to_metal_atoms_Å": ["Cl: Cl130–Co55 2.26, Cl130–Co60 2.46", "Cl: Cl131–Co55 2.26, Cl131–Co56 2.48", "py: N133–Co55 2.03"], "rise_from_its_starting_place_Å": 2.01, "bader_charges_e": {"Co55": 1.16, "Cl130": -0.67, "Cl131": -0.67, "N133": -1.33, "sum over the ligands": -1.29}, "moments_muB": {"cell": 0.0, "Co55": 2.47, "sizes on the other Co": "2.49 to 2.58"}, "gap_eV": {"r²SCAN+rVV10": 0.59, "HSE06-D3(BJ)": 2.06}, "band_edges_from_the_vacuum_eV": {"r²SCAN+rVV10": {"highest_filled": -3.84, "lowest_empty": -3.25}, "HSE06-D3(BJ)": {"highest_filled": -4.82, "lowest_empty": -2.77}}, "dipole_e_Å": 0.12, "positions_Å": "Co55 4.87 7.88 14.31; Co56 3.03 9.14 12.39; Co60 6.14 6.07 12.42; O103 1.23 7.47 12.43; O106 4.69 7.68 12.43; O108 4.42 4.20 12.51; H129 4.31 4.78 13.27; Cl130 5.72 5.85 14.84; Cl131 2.85 8.75 14.82; H132 1.82 7.29 13.18; N133 6.26 9.22 14.93; C134 7.55 8.86 15.07; C135 8.56 9.78 15.31; C136 8.23 11.13 15.41; C137 6.90 11.50 15.30; C138 5.94 10.53 15.06; H139 7.75 7.80 14.97; H140 9.58 9.44 15.40; H141 9.00 11.87 15.58; H142 6.59 12.54 15.38; H143 4.89 10.77 14.95"}, {"state": "pyridine", "formula": "C₅H₅N", "bader_charges_e": {"N1": -1.24}}, {"state": "the surface without its Co atom and with 2 H in its place", "formula": "Co₆₃H₂O₆₄", "other_starts_relaxed_by_dft_lie_higher_by_eV": [0.19], "bonded_neighbours_Å": {"H128": "O105 0.97", "H129": "O104 0.97", "O105": "H128 0.97, Co59 2.07, Co49 2.09, Co25 2.14", "O80": "Co27 2.03, Co23 2.03, Co25 2.05, Co47 2.07, Co14 2.07", "O104": "H129 0.97, Co61 2.03, Co54 2.04, Co27 2.22", "O102": "Co52 2.01, Co55 2.03, Co50 2.05, Co14 2.11", "O107": "Co60 1.94, Co61 2.02, Co59 2.02, Co47 2.08", "Co55": "O102 2.03, O78 2.03, O99 2.03, O96 2.07", "Co61": "O111 2.00, O107 2.02, O104 2.03, O84 2.10", "Co50": "O103 2.00, O73 2.02, O98 2.05, O102 2.05"}, "moments_muB": {"cell": -3.0, "sizes on the other Co": "2.52 to 2.58"}, "gap_eV": {"r²SCAN+rVV10": 1.03, "HSE06-D3(BJ)": 3.08}, "dipole_e_Å": 0.06, "positions_Å": "Co50 -0.12 6.24 12.24; Co55 2.77 9.10 12.23; Co61 3.20 2.97 12.32; O80 2.99 5.97 10.12; O102 1.33 7.68 12.38; O104 1.61 4.23 12.49; O105 4.66 7.39 12.37; O107 4.70 4.32 12.35; H128 3.91 7.10 12.92; H129 1.80 4.95 13.10"}, {"state": "CoCl₂(py)", "formula": "CoC₅H₅NCl₂", "other_starts_relaxed_by_dft_lie_higher_by_eV": [0.0], "bonded_neighbours_Å": {"Co1": "N4 2.01, Cl2 2.12, Cl3 2.14"}, "bader_charges_e": {"Co1": 1.14, "Cl2": -0.63, "Cl3": -0.63, "N4": -1.33}, "moments_muB": {"molecule": 3.0, "Co1": 2.58, "Cl2": 0.18, "Cl3": 0.16}, "homo_lumo_gap_eV": {"r²SCAN+rVV10": 1.78, "HSE06-D3(BJ)": 4.15}, "positions_Å": "Co1 8.74 8.68 11.29; Cl2 9.10 10.16 12.77; Cl3 8.80 6.57 10.95; N4 8.12 9.49 9.56; C5 7.82 8.73 8.50; C6 7.39 9.28 7.30; C7 7.26 10.65 7.20; C8 7.57 11.44 8.30; C9 7.99 10.82 9.46; H10 7.94 7.66 8.63; H11 7.17 8.62 6.47; H12 6.93 11.11 6.27; H13 7.48 12.52 8.27; H14 8.24 11.39 10.35"}, {"state": "HCl", "formula": "HCl", "bonded_neighbours_Å": {"H1": "Cl2 1.28"}, "bader_charges_e": {"H1": 0.29, "Cl2": -0.29}}, {"state": "H₂O", "formula": "H₂O", "bonded_neighbours_Å": {"H1": "O2 0.96"}, "bader_charges_e": {"H1": 0.57, "O2": -1.14}}]}, "notes_on_the_results": {"doubts": ["The relaxation of the surface without its Co atom and with 2 H in its place ran out of steps, with a largest force of 0.04 eV/Å."]}, "run_times": ["r²SCAN+rVV10 relaxation in our DFT code, with the learned potential PET-MAD choosing the steps, 15 runs (128 to 143 atoms): 1,036 to 7,740 s each on 16 vCPUs (AMD EPYC, Intel Xeon).", "r²SCAN+rVV10 single point in our DFT code, with a search for lower electronic states, 12 runs (128 to 143 atoms): 737 to 3,057 s each on 16 vCPUs (AMD EPYC, Intel Xeon).", "search for low forms with the learned potential PET-MAD and D3(BJ), 17 runs (129 to 145 atoms): 798 to 3,514 s each on 16 vCPUs (AMD EPYC, Intel Xeon).", "search for low forms with the learned potential PET-MAD and D3(BJ) (128 atoms): 2,340 s on 32 vCPUs (AMD EPYC).", "rev-vdW-DF2 single point in our DFT code, with a search for lower electronic states, 5 runs (128 to 143 atoms): 273 to 571 s each on 16 vCPUs (AMD EPYC).", "RPBE single point in our DFT code, with a search for lower electronic states, 5 runs (128 to 143 atoms): 866 to 1,137 s each on 16 vCPUs (AMD EPYC, Intel Xeon, Intel Xeon 6975P-C).", "HSE06-D3(BJ) single point in our DFT code, with a search for lower electronic states (128 atoms): 78 s on one H200.", "anneals by molecular dynamics, and relaxations with a learned potential, and not DFT, 4 runs (129 to 143 atoms): 122 to 148 s each on one shared H100.", "HSE06-D3(BJ) single point in our DFT code, with a search for lower electronic states, 2 runs (132 to 143 atoms): 106 to 180 s each on one H100.", "search for a molecule's low forms with the learned potential OrbMol-v2, 4 runs (2 to 14 atoms): 8 to 45 s each on 8 vCPUs (AMD EPYC, Intel Xeon).", "r²SCAN+rVV10 relaxation of a molecule in our DFT code, with the learned potential OrbMol-v2 choosing the steps, 5 runs (2 to 14 atoms): 13 to 568 s each on 16 vCPUs (AMD EPYC).", "r²SCAN+rVV10 single point of a molecule in our DFT code, with a search for lower electronic states, 3 runs (2 to 11 atoms): 32 to 74 s each on 8 vCPUs (AMD EPYC).", "rev-vdW-DF2 single point of a molecule in our DFT code, with a search for lower electronic states, 3 runs (2 to 11 atoms): 18 to 30 s each on 8 vCPUs (AMD EPYC).", "RPBE single point of a molecule in our DFT code, with a search for lower electronic states, 3 runs (2 to 11 atoms): 9 to 16 s each on 8 vCPUs (AMD EPYC).", "HSE06-D3(BJ) single point of a molecule in our DFT code, with a search for lower electronic states, 3 runs (2 to 11 atoms): 17 to 37 s each on 8 vCPUs (AMD EPYC).", "ωB97M-V single point of a molecule in our DFT code, with a search for lower electronic states, 3 runs (2 to 11 atoms): 60 to 92 s each on 8 vCPUs (AMD EPYC).", "HSE06-D3(BJ) single point in our DFT code, with a search for lower electronic states, 2 runs (129 atoms): 5,246 to 6,693 s each on 16 vCPUs (AMD EPYC).", "r²SCAN+rVV10 single point of a molecule in our DFT code, with a search for lower electronic states, 2 runs (14 atoms): 213 to 214 s each on 16 vCPUs (AMD EPYC).", "rev-vdW-DF2 single point of a molecule in our DFT code, with a search for lower electronic states (14 atoms): 107 s on 16 vCPUs (AMD EPYC).", "RPBE single point of a molecule in our DFT code, with a search for lower electronic states (14 atoms): 73 s on 16 vCPUs (AMD EPYC).", "HSE06-D3(BJ) single point of a molecule in our DFT code, with a search for lower electronic states (14 atoms): 27 s on one H200.", "ωB97M-V single point of a molecule in our DFT code, with a search for lower electronic states (14 atoms): 43 s on one H200.", "r²SCAN+rVV10 single point of the bulk crystal in our DFT code, with a search for lower electronic states (4 atoms): 20 s on 16 vCPUs (AMD EPYC).", "rev-vdW-DF2 single point of the bulk crystal in our DFT code, with a search for lower electronic states (4 atoms): 9 s on 16 vCPUs (AMD EPYC).", "RPBE single point of the bulk crystal in our DFT code, with a search for lower electronic states (4 atoms): 10 s on 16 vCPUs (AMD EPYC).", "HSE06-D3(BJ) single point of the bulk crystal in our DFT code, with a search for lower electronic states (4 atoms): 21 s on one H200."]}